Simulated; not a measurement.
{"series": "Core levels after adsorption of GaMe3 on the bare nonpolar faces of hexagonal semiconductors", "what_changes": "the compound", "about": "These values are gathered from the members' own records, and the series may have further members that aren't given here. A pair of members is compared in the methods that have both. The methods disagree on it if two put it in opposite orders, each by more than any stated margin, and it's otherwise too close to tell if one is within that margin. Signs are counted likewise. A percentage is null where the mean size is within the margin. Agreement between methods doesn't show that they're right.", "quantities": [{"quantity": "Ga 2p3/2 binding energy from the clean face's vacuum level, in eV", "methods_and_checks": ["Plane-wave PAW DFT in VASP 6.6.1, as the difference of total energies with and without a core hole, corrected on a surface for the hole's periodic images. Each functional takes the same structure, which r²SCAN+rVV10 in our DFT code relaxed, mostly from a learned potential's proposal. Each element's binding energies are tied to one measured line, so the functionals' agreement on their size shows little, and it's their changes between members that test them. The runs have a frozen core, and on our test molecules r²SCAN's 2p shifts of Al, Si, P and S were on average 6 to 7% larger than all-electron PySCF's, by up to 0.6 eV, and some metals' were off by as large a share or more. A small shift whose initial- and final-state parts nearly cancel can be off by a larger one. A member with unlike atoms of an element gives the sort that its note names. Unless the quantity names an element, that atom can be of another element from one member to the next, as the one that binds comes first. Outside metals each face has its own zero, its vacuum level, so a change of binding energy between faces includes that of their potentials, and spectra wouldn't show it as it stands. Members can differ in their site and coverage, and their own records have the known errors."], "members": [{"member": "bare AlN(10-10)", "note": "2p3/2 of Ga in GaMe3, bonded to 3 C, and to N of the surface; its own record has a doubt; its sort is unchecked against measurements", "r²SCAN": 1121.89, "HSE06": 1121.89, "PBEsol": 1121.76}, {"member": "bare GaN(10-10)", "note": "2p3/2 of Ga in GaMe3, bonded to 3 C, and to N of the surface; its sort is unchecked against measurements", "r²SCAN": 1120.89, "HSE06": 1120.85, "PBEsol": 1120.81}], "agreement": {"margin": 0.1, "all methods": {"on_each_member's_sign": {"agree": 2, "disagree": 0}, "on_each_pair's_order": {"agree": 1, "disagree": 0}}, "HSE06 against r²SCAN": {"on_each_member's_sign": {"agree": 2, "disagree": 0}, "on_each_pair's_order": {"agree": 1, "disagree": 0}, "mean_difference": -0.02, "mean_absolute_difference_as_percent_of_the_mean_size": 0.0, "mean_absolute_difference_in_changes_between_members_as_percent_of_their_mean_size": 4.0}, "PBEsol against r²SCAN": {"on_each_member's_sign": {"agree": 2, "disagree": 0}, "on_each_pair's_order": {"agree": 1, "disagree": 0}, "mean_difference": -0.105, "mean_absolute_difference_as_percent_of_the_mean_size": 0.0, "mean_absolute_difference_in_changes_between_members_as_percent_of_their_mean_size": 5.0}}}, {"quantity": "shift from free GaMe3's Ga bonded to 3 C, in eV", "methods_and_checks": ["Plane-wave PAW DFT in VASP 6.6.1, as the difference of total energies with and without a core hole, corrected on a surface for the hole's periodic images. Each functional takes the same structure, which r²SCAN+rVV10 in our DFT code relaxed, mostly from a learned potential's proposal. Each element's binding energies are tied to one measured line, so the functionals' agreement on their size shows little, and it's their changes between members that test them. The runs have a frozen core, and on our test molecules r²SCAN's 2p shifts of Al, Si, P and S were on average 6 to 7% larger than all-electron PySCF's, by up to 0.6 eV, and some metals' were off by as large a share or more. A small shift whose initial- and final-state parts nearly cancel can be off by a larger one. A member with unlike atoms of an element gives the sort that its note names. Unless the quantity names an element, that atom can be of another element from one member to the next, as the one that binds comes first. Outside metals each face has its own zero, its vacuum level, so a change of binding energy between faces includes that of their potentials, and spectra wouldn't show it as it stands. Members can differ in their site and coverage, and their own records have the known errors."], "members": [{"member": "bare AlN(10-10)", "note": "2p3/2 of Ga in GaMe3, bonded to 3 C, and to N of the surface; counted from free GaMe3's Ga bonded to 3 C; its own record has a doubt; its sort is unchecked against measurements", "r²SCAN": -1.27, "HSE06": -1.27, "PBEsol": -1.31}, {"member": "bare GaN(10-10)", "note": "2p3/2 of Ga in GaMe3, bonded to 3 C, and to N of the surface; counted from free GaMe3's Ga bonded to 3 C; its sort is unchecked against measurements", "r²SCAN": -2.26, "HSE06": -2.31, "PBEsol": -2.26}], "agreement": {"margin": 0.1, "all methods": {"on_each_member's_sign": {"agree": 2, "disagree": 0}, "on_each_pair's_order": {"agree": 1, "disagree": 0}}, "HSE06 against r²SCAN": {"on_each_member's_sign": {"agree": 2, "disagree": 0}, "on_each_pair's_order": {"agree": 1, "disagree": 0}, "mean_difference": -0.025, "mean_absolute_difference_as_percent_of_the_mean_size": 1.4, "mean_absolute_difference_in_changes_between_members_as_percent_of_their_mean_size": 5.1}, "PBEsol against r²SCAN": {"on_each_member's_sign": {"agree": 2, "disagree": 0}, "on_each_pair's_order": {"agree": 1, "disagree": 0}, "mean_difference": -0.02, "mean_absolute_difference_as_percent_of_the_mean_size": 1.1, "mean_absolute_difference_in_changes_between_members_as_percent_of_their_mean_size": 4.0}}}, {"quantity": "C 1s binding energy from the clean face's vacuum level, in eV", "methods_and_checks": ["Plane-wave PAW DFT in VASP 6.6.1, as the difference of total energies with and without a core hole, corrected on a surface for the hole's periodic images. Each functional takes the same structure, which r²SCAN+rVV10 in our DFT code relaxed, mostly from a learned potential's proposal. Each element's binding energies are tied to one measured line, so the functionals' agreement on their size shows little, and it's their changes between members that test them. The runs have a frozen core, and on our test molecules r²SCAN's 2p shifts of Al, Si, P and S were on average 6 to 7% larger than all-electron PySCF's, by up to 0.6 eV, and some metals' were off by as large a share or more. A small shift whose initial- and final-state parts nearly cancel can be off by a larger one. A member with unlike atoms of an element gives the sort that its note names. Unless the quantity names an element, that atom can be of another element from one member to the next, as the one that binds comes first. Outside metals each face has its own zero, its vacuum level, so a change of binding energy between faces includes that of their potentials, and spectra wouldn't show it as it stands. Members can differ in their site and coverage, and their own records have the known errors."], "members": [{"member": "bare AlN(10-10)", "note": "1s of C in GaMe3, bonded to 3 H and Ga, and to Al of the surface; its own record has a doubt; its sort is unchecked against measurements", "r²SCAN": 288.61, "HSE06": 288.62, "PBEsol": 288.7}, {"member": "bare GaN(10-10)", "note": "1s of C in GaMe3, bonded to 3 H and Ga; its sort is unchecked against measurements", "r²SCAN": 287.98, "HSE06": 287.98, "PBEsol": 288.06}], "agreement": {"margin": 0.1, "all methods": {"on_each_member's_sign": {"agree": 2, "disagree": 0}, "on_each_pair's_order": {"agree": 1, "disagree": 0}}, "HSE06 against r²SCAN": {"on_each_member's_sign": {"agree": 2, "disagree": 0}, "on_each_pair's_order": {"agree": 1, "disagree": 0}, "mean_difference": 0.005, "mean_absolute_difference_as_percent_of_the_mean_size": 0.0, "mean_absolute_difference_in_changes_between_members_as_percent_of_their_mean_size": 1.6}, "PBEsol against r²SCAN": {"on_each_member's_sign": {"agree": 2, "disagree": 0}, "on_each_pair's_order": {"agree": 1, "disagree": 0}, "mean_difference": 0.085, "mean_absolute_difference_as_percent_of_the_mean_size": 0.0, "mean_absolute_difference_in_changes_between_members_as_percent_of_their_mean_size": 1.6}}}, {"quantity": "shift from free GaMe3's C bonded to 3 H and Ga, in eV", "methods_and_checks": ["Plane-wave PAW DFT in VASP 6.6.1, as the difference of total energies with and without a core hole, corrected on a surface for the hole's periodic images. Each functional takes the same structure, which r²SCAN+rVV10 in our DFT code relaxed, mostly from a learned potential's proposal. Each element's binding energies are tied to one measured line, so the functionals' agreement on their size shows little, and it's their changes between members that test them. The runs have a frozen core, and on our test molecules r²SCAN's 2p shifts of Al, Si, P and S were on average 6 to 7% larger than all-electron PySCF's, by up to 0.6 eV, and some metals' were off by as large a share or more. A small shift whose initial- and final-state parts nearly cancel can be off by a larger one. A member with unlike atoms of an element gives the sort that its note names. Unless the quantity names an element, that atom can be of another element from one member to the next, as the one that binds comes first. Outside metals each face has its own zero, its vacuum level, so a change of binding energy between faces includes that of their potentials, and spectra wouldn't show it as it stands. Members can differ in their site and coverage, and their own records have the known errors."], "members": [{"member": "bare AlN(10-10)", "note": "1s of C in GaMe3, bonded to 3 H and Ga, and to Al of the surface; counted from free GaMe3's C bonded to 3 H and Ga; its own record has a doubt; its sort is unchecked against measurements", "r²SCAN": -0.97, "HSE06": -0.97, "PBEsol": -0.98}, {"member": "bare GaN(10-10)", "note": "1s of C in GaMe3, bonded to 3 H and Ga; counted from free GaMe3's C bonded to 3 H and Ga; its sort is unchecked against measurements", "r²SCAN": -1.59, "HSE06": -1.62, "PBEsol": -1.62}], "agreement": {"margin": 0.1, "all methods": {"on_each_member's_sign": {"agree": 2, "disagree": 0}, "on_each_pair's_order": {"agree": 1, "disagree": 0}}, "HSE06 against r²SCAN": {"on_each_member's_sign": {"agree": 2, "disagree": 0}, "on_each_pair's_order": {"agree": 1, "disagree": 0}, "mean_difference": -0.015, "mean_absolute_difference_as_percent_of_the_mean_size": 1.2, "mean_absolute_difference_in_changes_between_members_as_percent_of_their_mean_size": 4.8}, "PBEsol against r²SCAN": {"on_each_member's_sign": {"agree": 2, "disagree": 0}, "on_each_pair's_order": {"agree": 1, "disagree": 0}, "mean_difference": -0.02, "mean_absolute_difference_as_percent_of_the_mean_size": 1.6, "mean_absolute_difference_in_changes_between_members_as_percent_of_their_mean_size": 3.2}}}, {"quantity": "shift from the substrate's own line, of a surface atom that the species has changed, in eV", "methods_and_checks": ["Plane-wave PAW DFT in VASP 6.6.1, as the difference of total energies with and without a core hole, corrected on a surface for the hole's periodic images. Each functional takes the same structure, which r²SCAN+rVV10 in our DFT code relaxed, mostly from a learned potential's proposal. Each element's binding energies are tied to one measured line, so the functionals' agreement on their size shows little, and it's their changes between members that test them. The runs have a frozen core, and on our test molecules r²SCAN's 2p shifts of Al, Si, P and S were on average 6 to 7% larger than all-electron PySCF's, by up to 0.6 eV, and some metals' were off by as large a share or more. A small shift whose initial- and final-state parts nearly cancel can be off by a larger one. A member with unlike atoms of an element gives the sort that its note names. Unless the quantity names an element, that atom can be of another element from one member to the next, as the one that binds comes first. Outside metals each face has its own zero, its vacuum level, so a change of binding energy between faces includes that of their potentials, and spectra wouldn't show it as it stands. Members can differ in their site and coverage, and their own records have the known errors."], "members": [{"member": "bare AlN(10-10)", "note": "2p3/2 of surface Al bonded to 3 N, and to C of the species; its own record has a doubt; its sort is unchecked against measurements", "r²SCAN": 0.03, "HSE06": 0.05, "PBEsol": 0.02}, {"member": "bare GaN(10-10)", "note": "1s of surface N bonded to 3 Ga, and to Ga of the species; its sort is unchecked against measurements", "r²SCAN": -0.17, "HSE06": -0.16, "PBEsol": -0.18}], "agreement": {"margin": 0.1, "all methods": {"on_each_member's_sign": {"agree": 1, "disagree": 0, "too_close_to_tell": 1}, "on_each_pair's_order": {"agree": 1, "disagree": 0}}, "HSE06 against r²SCAN": {"on_each_member's_sign": {"agree": 1, "disagree": 0, "too_close_to_tell": 1}, "on_each_pair's_order": {"agree": 1, "disagree": 0}, "mean_difference": 0.015, "mean_absolute_difference_as_percent_of_the_mean_size": null, "mean_absolute_difference_in_changes_between_members_as_percent_of_their_mean_size": 5.0}, "PBEsol against r²SCAN": {"on_each_member's_sign": {"agree": 1, "disagree": 0, "too_close_to_tell": 1}, "on_each_pair's_order": {"agree": 1, "disagree": 0}, "mean_difference": -0.01, "mean_absolute_difference_as_percent_of_the_mean_size": null, "mean_absolute_difference_in_changes_between_members_as_percent_of_their_mean_size": 0.0}}}]}